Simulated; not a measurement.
{"formula": "EuRh2", "space_group": "Fd-3m", "property": "band gap", "method": {"name": "HSE06, without phonons or spin–orbit coupling", "program": "dft", "known_error": "In our tests HSE06 closed several narrow gaps, of up to 0.3 eV, and an optical one of 0.75 eV. A zero can also be false where the real crystal has a lower symmetry."}, "notes": ["The remaining notes are on the crystal's structure and ground state.", "r²SCAN puts Eu's filled 4f levels too high, which narrows the gap of a compound of divalent Eu or closes it, and its volume can be 5% too small. It also binds trivalent Eu too weakly, by about 0.6 eV for each Eu atom beyond its usual error, in our test against measurement.", "r²SCAN can give a metal moments that are too large, or that the real one lacks, and can choose the wrong order."], "values": {"band_gap_eV": 0.0}, "structure": {"origin_choice": 2, "cell": {"a": 7.591}, "sites": [["Eu", "8a", 0.125, 0.125, 0.125], ["Rh", "16d", 0.5, 0.5, 0.5]], "relaxed_in": "r²SCAN", "starting_structure": "a measured one from the Crystallography Open Database"}, "ground_state": {"method": "r²SCAN", "program": "dft", "energy_above_hull_meV_per_atom": 0, "band_gap_eV": 0.0, "magnetic_order": "ferromagnetic"}, "notes_on_the_results": {"notes": ["Neither spin has a gap at the Fermi level in HSE06."]}, "run_times": {"this_property": ["HSE06 single point with band energies, 2 runs (6 atoms, 5×5×5 k-mesh, bands at 6 k-points, spin-polarised): 1.8 min each on 16 vCPUs (AMD EPYC).", "PBEsol+U single point, 2 runs (6 atoms, 3×3×3 k-mesh, spin-polarised): 5 to 7 s each on 4 vCPUs.", "PBEsol+U search for the lowest filling of the orbitals (6 atoms, 3×3×3 k-mesh, spin-polarised, light settings): 6 s on 4 vCPUs (AMD EPYC).", "Together these used 58 vCPU-minutes."]}}